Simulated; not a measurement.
{"formula": "ScTaV2O6", "space_group": "R3", "property": "band gap and magnetic moments under pressure", "method": {"name": "r²SCAN+U (U = 1 eV on V), from cells of slightly less and more volume with the shape and atoms relaxed, at 0 K", "program": "dft", "known_error": "In our tests of r²SCAN on nine mostly stiff crystals without moments, the gap's dE/d ln V was on average 1.0 eV from the measured one and its dE/dP 7 meV per GPa, though a soft crystal's error per GPa can be many times that, and those tests say nothing of a magnet's slopes."}, "notes": ["The slopes leave out spin–orbit coupling, which can change them.", "The remaining notes are on the crystal's structure and ground state.", "In our tests on oxides, the gap in r²SCAN with a U missed measured ones by 0.5 eV on average, and was about as often too wide as too narrow.", "r²SCAN+U can choose the wrong magnetic order, or give one to a crystal that really has none."], "caution": "The crystal's structure or ground state is in some doubt; see the notes after the results.", "values": {"gap_slope_with_pressure_meV_per_GPa": -15.3, "gap_slope_with_log_volume_eV": 2.74, "least_direct_gap_slope_with_log_volume_eV": 2.14, "log_moment_slope_with_log_volume": 0.39, "hydrostatic_bulk_modulus_GPa": 180}, "structure": {"cell": {"a": 5.225, "c": 14.32}, "sites": [["Sc", "3a", 0, 0, 0], ["Ta", "3a", 0, 0, 0.4961], ["V", "3a", 0, 0, 0.2979], ["V", "3a", 0, 0, 0.7978], ["O", "9b", 0.0304, 0.6892, 0.5613], ["O", "9b", 0.0417, 0.3651, 0.0658]], "relaxed_in": "r²SCAN+U (U = 1 eV on V)", "starting_structure": "a calculated one from the Alexandria database"}, "ground_state": {"method": "r²SCAN+U", "program": "dft", "energy_above_hull_meV_per_atom": 6, "band_gap_eV": 1.64, "band_gap_with_spin_orbit_eV": 1.59, "magnetic_order": "ferrimagnetic"}, "notes_on_the_results": {"notes": ["With 2% less and more volume (steps of 0.02 in ln V), and the shape and atoms relaxed, in the same magnetic order, the pressure changes by +3.76 and −3.43 GPa, which is a bulk modulus of 180 GPa. Each 1% of volume changes a by 0.33% and c by 0.34%.", "The r²SCAN+U gap changes by −54 meV when squeezed and by +56 meV when stretched, so dE/d ln V is 2.74 eV and dE/dP is −15.3 meV per GPa.", "The least direct gap changes by −41 meV when squeezed and by +44 meV when stretched, so its dE/d ln V is 2.14 eV and its dE/dP is −11.9 meV per GPa.", "The integral of the spin density's size, which is 0.57 μB per atom, changes by −0.80% when squeezed and by +0.75% when stretched, so d ln m/d ln V is 0.39.", "The remaining notes are on the crystal's structure and ground state.", "The lowest calculated mixture of competing phases rests on the fitted energy of V, with which that metal's compounds are usually off by 0.1 eV for each of its atoms, and seldom by over 0.3. Alloys and other metal-rich compounds of V are left out in r²SCAN+U, and one of them might lower the mixture.", "Its opposed V moments are equal, as in an antiferromagnet, and it counts as ferrimagnetic only because no symmetry relates their sites."]}, "run_times": {"this_property": ["r²SCAN+U relaxation in a fixed cell, 5 runs (10 atoms, 7×7×7 k-mesh, spin-polarised): from 17 s (4 steps) to 36 s (5 steps) on 16 vCPUs (AMD EPYC), summing to 1.8 min.", "r²SCAN+U single point with band energies, 3 runs (10 atoms, 7×7×7 k-mesh, bands at 56 k-points, spin-polarised): 11 to 13 s each on 16 vCPUs (AMD EPYC), summing to 36 s.", "Together these used 39 vCPU-minutes."]}}